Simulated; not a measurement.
{"material": "amorphous ZrO₂ on GaAs", "family": "amorphous insulators on silicon, germanium and other cubic channels", "design": {"channel": "GaAs", "host": "Zr", "guest": null, "share": 0.5, "nitrogen": 0}, "what": "one periodic stack of amorphous ZrO₂ and GaAs(001), with two interfaces", "formula": "Ga48Zr42As40O96", "method": "A stack is periodic, with two abrupt interfaces on GaAs(001), and has no native oxide, interlayer, hydrogen or fixed charge. Both of the channel's faces end in Ga. The insulator has just enough extra anions to take the electrons of the faces' cut bonds. The insulator was melted and quenched between the faces by the learned potential PET-MAD, with every mass set to 25 u, under restraints that keep the channel whole, its back bonds free of anions, the anions apart and the film unpolarised. Then r²SCAN relaxed it for up to about eight steps at one k-point, with the channel's inner planes held, and lined up the two sides by the potentials at their atoms. The insulator's edges are medians over 6 cells of the glass alone, which PET-MAD quenched and r²SCAN relaxed. They are from PBE0 with 1/ε∞ of exact exchange, in one snapshot of PET-MAD's zero-point and 300 K vibrations. The channel's edges are HSE06's at r²SCAN's lattice, with the valence edge raised as spin–orbit coupling raises r²SCAN's. The code is our DFT code, but for the channel's lattice and spin–orbit shift and the glass's ε∞, which are VASP's.", "check_against_measurements": {"summary": "This method failed its check, against internal photoemission from one group on 12 channels and photoemission from seven groups on silicon. Between channels, a change in the insulator's conduction edge over the channel's valence edge was 0.68 eV off (root mean square), where 0.5 was allowed and predicting no change gives 0.70. A change of insulator was 0.69 eV off for electrons, against 0.64, and 0.87 for holes, against 0.92. Without silica, both were about twice as far off as predicting no change. Against internal photoemission, the conduction edges of insulators other than silica lay 0.5 eV too low on silicon, on average, and 0.5 eV too high on germanium. Barriers for holes were 0.7 eV too high on average, and Al₂O₃'s and HfO₂'s on silicon 0.9 to 2.3 eV too high. Nine of the alloy channels weren't compared, SiGe among them. The channel's gap, which the barrier for electrons subtracts, is unchecked, as are the density, the permittivity and the bonds.", "properties": {}}, "caveats": ["The potential feels no long-range field, and it sets where the ions near the interface end up, and so the interface's dipole. Melting eight pairs again in r²SCAN moved their mean barriers by up to 0.7 eV, and the standard errors leave that out.", "A stack has a gap if r²SCAN gives it over 0.3 eV at its one k-point. The others are averaged in, and the mean is unsound if they are the majority.", "By our own rule, a cell is partly crystallised if its cations' strongest Bragg peak is over half a perfect crystal's. Glassy ones have 0.15 to 0.4 of it, and some lie between.", "The hybrid's gaps of these glasses can miss those of real films by about 2 eV either way. Silica's is 9.9 eV against a measured 8.9 (Afanas'ev and Stesmans, 2000)."], "this_stack": {"electron_barrier_ev": 1.436, "hole_barrier_ev": 2.78, "r2scan_gap_at_one_k_point_ev": 1.825}, "mean_of_all_stacks": {"electron_barrier_ev": 1.472, "hole_barrier_ev": 2.744, "percent_with_a_gap": 100.0}, "partly_crystallised": false, "strongest_bragg_peak_of_the_cations": 0.311, "mean_atom_of_the_channel_faces": {"bonds_to_insulator_anions": 2.0, "bonds_to_insulator_cations": 0.062, "bonds_along_the_face": 0.0, "share_with_under_four_bonds": 0.0}, "largest_force_left_ev_angstrom": 0.403, "quench_ps": 14.1, "structure_from_learned_potential": {"lattice_angstrom": [[11.336, 0.0, 0.0], [0.0, 11.336, 0.0], [0.0, 0.0, 30.862]], "sites_fractional": [["Ga", 0.9765, 0.9751, 0.4617], ["Ga", 0.2642, 0.2769, 0.4685], ["Ga", 0.0073, 0.4875, 0.4657], ["Ga", 0.3086, 0.7732, 0.4526], ["Ga", 0.5039, 0.0156, 0.4513], ["Ga", 0.7297, 0.2023, 0.4615], ["Ga", 0.4879, 0.4858, 0.4534], ["Ga", 0.7605, 0.7694, 0.4554], ["As", 0.1219, 0.3657, 0.4164], ["As", 0.3669, 0.1415, 0.415], ["As", 0.1305, 0.8711, 0.4179], ["As", 0.3855, 0.6228, 0.4066], ["As", 0.6316, 0.3623, 0.4167], ["As", 0.8762, 0.1156, 0.4133], ["As", 0.6268, 0.8802, 0.409], ["As", 0.8744, 0.616, 0.4186], ["Ga", 0.9991, 0.2476, 0.3679], ["Ga", 0.2468, 0.0033, 0.37], ["Ga", 0.0021, 0.7459, 0.3707], ["Ga", 0.244, 0.4969, 0.3679], ["Ga", 0.5002, 0.2515, 0.3678], ["Ga", 0.7512, 0.0006, 0.3648], ["Ga", 0.5058, 0.7537, 0.3641], ["Ga", 0.7501, 0.4977, 0.3697], ["As", 0.125, 0.125, 0.3214], ["As", 0.375, 0.375, 0.3214], ["As", 0.125, 0.625, 0.3214], ["As", 0.375, 0.875, 0.3214], ["As", 0.625, 0.125, 0.3214], ["As", 0.875, 0.375, 0.3214], ["As", 0.625, 0.625, 0.3214], ["As", 0.875, 0.875, 0.3214], ["Ga", 0.0, 0.0, 0.2755], ["Ga", 0.25, 0.25, 0.2755], ["Ga", 0.0, 0.5, 0.2755], ["Ga", 0.25, 0.75, 0.2755], ["Ga", 0.5, 0.0, 0.2755], ["Ga", 0.75, 0.25, 0.2755], ["Ga", 0.5, 0.5, 0.2755], ["Ga", 0.75, 0.75, 0.2755], ["As", 0.125, 0.375, 0.2296], ["As", 0.375, 0.125, 0.2296], ["As", 0.125, 0.875, 0.2296], ["As", 0.375, 0.625, 0.2296], ["As", 0.625, 0.375, 0.2296], ["As", 0.875, 0.125, 0.2296], ["As", 0.625, 0.875, 0.2296], ["As", 0.875, 0.625, 0.2296], ["Ga", 0.0, 0.25, 0.1837], ["Ga", 0.25, 0.0, 0.1837], ["Ga", 0.0, 0.75, 0.1837], ["Ga", 0.25, 0.5, 0.1837], ["Ga", 0.5, 0.25, 0.1837], ["Ga", 0.75, 0.0, 0.1837], ["Ga", 0.5, 0.75, 0.1837], ["Ga", 0.75, 0.5, 0.1837], ["As", 0.125, 0.125, 0.1377], ["As", 0.375, 0.375, 0.1377], ["As", 0.125, 0.625, 0.1377], ["As", 0.375, 0.875, 0.1377], ["As", 0.625, 0.125, 0.1377], ["As", 0.875, 0.375, 0.1377], ["As", 0.625, 0.625, 0.1377], ["As", 0.875, 0.875, 0.1377], ["Ga", 0.0001, 0.0032, 0.0915], ["Ga", 0.2493, 0.2501, 0.0891], ["Ga", 0.9973, 0.5066, 0.0902], ["Ga", 0.2507, 0.7489, 0.094], ["Ga", 0.5018, 0.0063, 0.0899], ["Ga", 0.7482, 0.2509, 0.0903], ["Ga", 0.5101, 0.4956, 0.0921], ["Ga", 0.748, 0.7502, 0.0906], ["As", 0.1252, 0.386, 0.0446], ["As", 0.3796, 0.1315, 0.0388], ["As", 0.1237, 0.8687, 0.0485], ["As", 0.3924, 0.635, 0.052], ["As", 0.6343, 0.3811, 0.0398], ["As", 0.8823, 0.1366, 0.0451], ["As", 0.6364, 0.8867, 0.0458], ["As", 0.8781, 0.6371, 0.0395], ["Ga", 0.9943, 0.2729, 0.9966], ["Ga", 0.2695, 0.9686, 0.0043], ["Ga", 0.9868, 0.7827, 0.9919], ["Ga", 0.2668, 0.5161, 0.0085], ["Ga", 0.4791, 0.2928, 0.9937], ["Ga", 0.7859, 0.9907, 0.9991], ["Ga", 0.4941, 0.7768, 0.0037], ["Ga", 0.7901, 0.4859, 0.9928], ["Zr", 0.3566, 0.574, 0.7254], ["Zr", 0.9738, 0.4766, 0.5889], ["O", 0.7415, 0.4244, 0.845], ["Zr", 0.2301, 0.7774, 0.9324], ["Zr", 0.008, 0.4966, 0.7096], ["O", 0.1114, 0.6996, 0.8281], ["O", 0.611, 0.9899, 0.6724], ["O", 0.1703, 0.3906, 0.845], ["O", 0.9778, 0.1757, 0.7826], ["Zr", 0.5812, 0.2926, 0.7368], ["O", 0.047, 0.7244, 0.9395], ["O", 0.0798, 0.8675, 0.7184], ["O", 0.532, 0.2994, 0.9388], ["O", 0.9038, 0.298, 0.5956], ["O", 0.0379, 0.6471, 0.7524], ["Zr", 0.3198, 0.1784, 0.5751], ["Zr", 0.8363, 0.3151, 0.7961], ["O", 0.7257, 0.6953, 0.7725], ["Zr", 0.0435, 0.0335, 0.9207], ["Zr", 0.4025, 0.683, 0.8336], ["Zr", 0.5972, 0.1415, 0.5541], ["O", 0.8619, 0.8782, 0.4855], ["O", 0.3125, 0.8109, 0.8013], ["O", 0.161, 0.849, 0.5292], ["O", 0.1859, 0.9522, 0.9528], ["O", 0.1332, 0.9549, 0.7929], ["O", 0.5291, 0.106, 0.7381], ["O", 0.9103, 0.3913, 0.9671], ["O", 0.3923, 0.5417, 0.663], ["O", 0.2512, 0.0069, 0.5771], ["Zr", 0.5135, 0.3326, 0.6267], ["O", 0.2704, 0.7393, 0.715], ["O", 0.9678, 0.5581, 0.8667], ["O", 0.4709, 0.8197, 0.5763], ["O", 0.472, 0.6628, 0.768], ["O", 0.528, 0.5275, 0.9116], ["O", 0.8596, 0.9552, 0.7384], ["Zr", 0.3514, 0.3733, 0.8101], ["Zr", 0.7216, 0.8288, 0.8234], ["O", 0.1138, 0.8492, 0.6257], ["Zr", 0.1635, 0.6693, 0.5319], ["O", 0.4631, 0.267, 0.6856], ["O", 0.2783, 0.0252, 0.7071], ["O", 0.6416, 0.4241, 0.6663], ["Zr", 0.976, 0.7442, 0.8711], ["O", 0.4376, 0.0632, 0.538], ["O", 0.0489, 0.5857, 0.6437], ["O", 0.1938, 0.485, 0.7003], ["Zr", 0.1059, 0.2255, 0.8271], ["O", 0.3015, 0.5878, 0.8728], ["O", 0.5345, 0.5371, 0.5063], ["Zr", 0.9641, 0.7472, 0.6258], ["O", 0.981, 0.4047, 0.5209], ["O", 0.1139, 0.3811, 0.6096], ["O", 0.3906, 0.3448, 0.8736], ["O", 0.7268, 0.2099, 0.6954], ["Zr", 0.6558, 0.5874, 0.6306], ["O", 0.154, 0.0988, 0.8691], ["O", 0.7238, 0.742, 0.5992], ["Zr", 0.5532, 0.0817, 0.8107], ["O", 0.3533, 0.3982, 0.9799], ["O", 0.7949, 0.7568, 0.8837], ["O", 0.1176, 0.5984, 0.4787], ["Zr", 0.9565, 0.2261, 0.5377], ["Zr", 0.6523, 0.6623, 0.9098], ["Zr", 0.8769, 0.738, 0.7382], ["O", 0.819, 0.5056, 0.6187], ["O", 0.001, 0.6422, 0.5647], ["O", 0.3968, 0.906, 0.4732], ["Zr", 0.2534, 0.9477, 0.8444], ["O", 0.6626, 0.9785, 0.5739], ["Zr", 0.087, 0.5239, 0.8166], ["O", 0.6434, 0.9402, 0.7762], ["O", 0.2641, 0.5658, 0.5721], ["O", 0.7553, 0.2798, 0.9095], ["O", 0.2401, 0.1779, 0.6369], ["O", 0.1042, 0.8737, 0.8831], ["O", 0.4958, 0.2659, 0.795], ["O", 0.5432, 0.5013, 0.5934], ["Zr", 0.0737, 0.2217, 0.6426], ["O", 0.3973, 0.0356, 0.8311], ["O", 0.7893, 0.2084, 0.5192], ["O", 0.2624, 0.6036, 0.9564], ["Zr", 0.8679, 0.4097, 0.8983], ["Zr", 0.7059, 0.0411, 0.7254], ["Zr", 0.5854, 0.3498, 0.8812], ["Zr", 0.6091, 0.5518, 0.7821], ["O", 0.7206, 0.1803, 0.7788], ["O", 0.6915, 0.0456, 0.9566], ["O", 0.6843, 0.7461, 0.5063], ["O", 0.0349, 0.1281, 0.5888], ["O", 0.5782, 0.7132, 0.6637], ["O", 0.6026, 0.1838, 0.8617], ["Zr", 0.1594, 0.7818, 0.7693], ["Zr", 0.7312, 0.0968, 0.8994], ["O", 0.4841, 0.2915, 0.5514], ["O", 0.3379, 0.8177, 0.883], ["O", 0.9241, 0.8714, 0.5778], ["O", 0.612, 0.1044, 0.4848], ["O", 0.2431, 0.2442, 0.7886], ["O", 0.356, 0.8388, 0.9809], ["Zr", 0.2427, 0.4947, 0.6346], ["O", 0.3587, 0.4057, 0.4819], ["O", 0.6706, 0.2555, 0.6042], ["O", 0.4731, 0.1442, 0.6155], ["O", 0.9807, 0.425, 0.7736], ["Zr", 0.4185, 0.4672, 0.5437], ["Zr", 0.786, 0.3245, 0.6491], ["Zr", 0.2361, 0.8812, 0.6763], ["O", 0.9001, 0.8062, 0.8101], ["O", 0.2183, 0.233, 0.5235], ["Zr", 0.761, 0.8479, 0.5476], ["O", 0.8951, 0.0487, 0.887], ["O", 0.8717, 0.792, 0.6751], ["O", 0.9182, 0.9216, 0.9711], ["Zr", 0.3638, 0.4766, 0.9178], ["O", 0.9471, 0.31, 0.8511], ["O", 0.7626, 0.5361, 0.9344], ["Zr", 0.4322, 0.0827, 0.6803], ["Zr", 0.5686, 0.8584, 0.6285], ["O", 0.5829, 0.717, 0.8479], ["O", 0.7125, 0.4114, 0.7593], ["O", 0.8566, 0.5818, 0.7082], ["Zr", 0.0185, 0.0295, 0.7443], ["O", 0.327, 0.7174, 0.509], ["O", 0.3438, 0.3657, 0.6042], ["O", 0.4812, 0.4486, 0.7448], ["O", 0.0133, 0.0608, 0.5118], ["O", 0.5837, 0.7419, 0.9565], ["Zr", 0.0771, 0.9636, 0.5675], ["O", 0.2668, 0.5362, 0.7855], ["O", 0.0471, 0.1808, 0.953], ["O", 0.0292, 0.1079, 0.6884], ["Zr", 0.3576, 0.8955, 0.539], ["O", 0.5037, 0.498, 0.8289], ["O", 0.6623, 0.9736, 0.8559], ["O", 0.4005, 0.9107, 0.6516], ["O", 0.9553, 0.3467, 0.6779]]}, "structure_after_r2scan": {"lattice_angstrom": [[11.336, 0.0, 0.0], [0.0, 11.336, 0.0], [0.0, 0.0, 30.862]], "sites_fractional": [["Ga", 0.9701, 0.976, 0.4623], ["Ga", 0.2603, 0.2782, 0.4686], ["Ga", 0.9985, 0.4848, 0.466], ["Ga", 0.3024, 0.7731, 0.4533], ["Ga", 0.4972, 0.0135, 0.4513], ["Ga", 0.7182, 0.2019, 0.4622], ["Ga", 0.4838, 0.4857, 0.4548], ["Ga", 0.7557, 0.7712, 0.4556], ["As", 0.1178, 0.3659, 0.4167], ["As", 0.3634, 0.142, 0.4147], ["As", 0.1264, 0.8723, 0.4188], ["As", 0.3826, 0.623, 0.4077], ["As", 0.6268, 0.3632, 0.4173], ["As", 0.8704, 0.1179, 0.4145], ["As", 0.623, 0.8807, 0.409], ["As", 0.87, 0.6168, 0.4191], ["Ga", 0.997, 0.2463, 0.3682], ["Ga", 0.245, 0.0019, 0.37], ["Ga", 0.0008, 0.7456, 0.371], ["Ga", 0.2427, 0.4962, 0.3684], ["Ga", 0.4986, 0.2504, 0.3677], ["Ga", 0.7497, 0.0001, 0.365], ["Ga", 0.5037, 0.7519, 0.3644], ["Ga", 0.7482, 0.4969, 0.3698], ["As", 0.125, 0.125, 0.3214], ["As", 0.375, 0.375, 0.3214], ["As", 0.125, 0.625, 0.3214], ["As", 0.375, 0.875, 0.3214], ["As", 0.625, 0.125, 0.3214], ["As", 0.875, 0.375, 0.3214], ["As", 0.625, 0.625, 0.3214], ["As", 0.875, 0.875, 0.3214], ["Ga", 0.0, 0.0, 0.2755], ["Ga", 0.25, 0.25, 0.2755], ["Ga", 0.0, 0.5, 0.2755], ["Ga", 0.25, 0.75, 0.2755], ["Ga", 0.5, 0.0, 0.2755], ["Ga", 0.75, 0.25, 0.2755], ["Ga", 0.5, 0.5, 0.2755], ["Ga", 0.75, 0.75, 0.2755], ["As", 0.125, 0.375, 0.2296], ["As", 0.375, 0.125, 0.2296], ["As", 0.125, 0.875, 0.2296], ["As", 0.375, 0.625, 0.2296], ["As", 0.625, 0.375, 0.2296], ["As", 0.875, 0.125, 0.2296], ["As", 0.625, 0.875, 0.2296], ["As", 0.875, 0.625, 0.2296], ["Ga", 0.0, 0.25, 0.1837], ["Ga", 0.25, 0.0, 0.1837], ["Ga", 0.0, 0.75, 0.1837], ["Ga", 0.25, 0.5, 0.1837], ["Ga", 0.5, 0.25, 0.1837], ["Ga", 0.75, 0.0, 0.1837], ["Ga", 0.5, 0.75, 0.1837], ["Ga", 0.75, 0.5, 0.1837], ["As", 0.125, 0.125, 0.1377], ["As", 0.375, 0.375, 0.1377], ["As", 0.125, 0.625, 0.1377], ["As", 0.375, 0.875, 0.1377], ["As", 0.625, 0.125, 0.1377], ["As", 0.875, 0.375, 0.1377], ["As", 0.625, 0.625, 0.1377], ["As", 0.875, 0.875, 0.1377], ["Ga", 0.0006, 0.0022, 0.0922], ["Ga", 0.2505, 0.2461, 0.0888], ["Ga", 0.9993, 0.5032, 0.0898], ["Ga", 0.2526, 0.7456, 0.0935], ["Ga", 0.5016, 0.0048, 0.0895], ["Ga", 0.7459, 0.2518, 0.0913], ["Ga", 0.5086, 0.4959, 0.093], ["Ga", 0.7482, 0.7481, 0.0908], ["As", 0.1234, 0.3756, 0.0437], ["As", 0.3768, 0.1243, 0.037], ["As", 0.1244, 0.8681, 0.0496], ["As", 0.3872, 0.6241, 0.0502], ["As", 0.6255, 0.3771, 0.0418], ["As", 0.8757, 0.1312, 0.0473], ["As", 0.6302, 0.8784, 0.0453], ["As", 0.8756, 0.6315, 0.0404], ["Ga", 0.9853, 0.2606, 0.9979], ["Ga", 0.2682, 0.9572, 0.0013], ["Ga", 0.9884, 0.778, 0.9959], ["Ga", 0.2686, 0.4966, 0.0061], ["Ga", 0.4752, 0.2865, 0.9924], ["Ga", 0.78, 0.9852, 0.0014], ["Ga", 0.4881, 0.7645, 0.0025], ["Ga", 0.7778, 0.4787, 0.9963], ["Zr", 0.3218, 0.5736, 0.7282], ["Zr", 0.9557, 0.4819, 0.5886], ["O", 0.7263, 0.4142, 0.8544], ["Zr", 0.2227, 0.7592, 0.9291], ["Zr", 0.984, 0.5099, 0.7097], ["O", 0.07, 0.6852, 0.8203], ["O", 0.604, 0.9957, 0.6737], ["O", 0.187, 0.3976, 0.8597], ["O", 0.9606, 0.1853, 0.7928], ["Zr", 0.5705, 0.3013, 0.7387], ["O", 0.045, 0.7291, 0.943], ["O", 0.077, 0.9012, 0.717], ["O", 0.5682, 0.2787, 0.9448], ["O", 0.8903, 0.3013, 0.5965], ["O", 0.0027, 0.6788, 0.7386], ["Zr", 0.3075, 0.1823, 0.5758], ["Zr", 0.819, 0.329, 0.8002], ["O", 0.6905, 0.6972, 0.7711], ["Zr", 0.0331, 0.0118, 0.9255], ["Zr", 0.3771, 0.6973, 0.8358], ["Zr", 0.5857, 0.1445, 0.5547], ["O", 0.8556, 0.8787, 0.4859], ["O", 0.2742, 0.8094, 0.8026], ["O", 0.1489, 0.8507, 0.5286], ["O", 0.1843, 0.9429, 0.9503], ["O", 0.1089, 0.9638, 0.7957], ["O", 0.5233, 0.1138, 0.7405], ["O", 0.8994, 0.384, 0.9713], ["O", 0.3712, 0.5424, 0.6674], ["O", 0.2381, 0.0102, 0.577], ["Zr", 0.498, 0.3367, 0.6285], ["O", 0.2435, 0.7433, 0.7166], ["O", 0.9585, 0.5645, 0.8763], ["O", 0.4559, 0.8242, 0.578], ["O", 0.4376, 0.6707, 0.7686], ["O", 0.5016, 0.514, 0.9112], ["O", 0.8515, 0.9699, 0.7377], ["Zr", 0.3419, 0.3683, 0.8101], ["Zr", 0.7017, 0.8233, 0.8236], ["O", 0.1047, 0.854, 0.6266], ["Zr", 0.1527, 0.671, 0.532], ["O", 0.4516, 0.2717, 0.688], ["O", 0.2765, 0.0358, 0.7077], ["O", 0.6246, 0.4287, 0.6689], ["Zr", 0.9567, 0.7478, 0.8681], ["O", 0.4281, 0.0651, 0.5395], ["O", 0.0268, 0.5903, 0.643], ["O", 0.1667, 0.4897, 0.6994], ["Zr", 0.0929, 0.2262, 0.836], ["O", 0.2632, 0.6215, 0.8783], ["O", 0.5309, 0.5351, 0.5082], ["Zr", 0.9563, 0.7544, 0.6262], ["O", 0.9649, 0.4029, 0.5206], ["O", 0.0971, 0.3879, 0.6091], ["O", 0.3932, 0.3246, 0.8754], ["O", 0.7126, 0.2216, 0.6973], ["Zr", 0.6422, 0.5927, 0.6336], ["O", 0.1388, 0.0914, 0.8736], ["O", 0.7024, 0.7443, 0.5983], ["Zr", 0.548, 0.0839, 0.8124], ["O", 0.3512, 0.3848, 0.9713], ["O", 0.7741, 0.7391, 0.8815], ["O", 0.1099, 0.5935, 0.48], ["Zr", 0.9377, 0.226, 0.5386], ["Zr", 0.6359, 0.6425, 0.9087], ["Zr", 0.8365, 0.7408, 0.7327], ["O", 0.7979, 0.5068, 0.6161], ["O", 0.9895, 0.646, 0.5644], ["O", 0.3892, 0.9064, 0.4738], ["Zr", 0.2416, 0.9528, 0.8448], ["O", 0.6512, 0.982, 0.5753], ["Zr", 0.0706, 0.5082, 0.8256], ["O", 0.6389, 0.947, 0.7767], ["O", 0.2539, 0.5714, 0.5736], ["O", 0.8152, 0.2381, 0.9034], ["O", 0.2147, 0.1829, 0.6338], ["O", 0.1041, 0.8543, 0.8804], ["O", 0.4879, 0.2679, 0.7979], ["O", 0.5262, 0.5068, 0.5967], ["Zr", 0.052, 0.2297, 0.6416], ["O", 0.3875, 0.0368, 0.8274], ["O", 0.7706, 0.2092, 0.5212], ["O", 0.2471, 0.5861, 0.9563], ["Zr", 0.8621, 0.4046, 0.9036], ["Zr", 0.6977, 0.0522, 0.7258], ["Zr", 0.568, 0.3375, 0.8868], ["Zr", 0.5716, 0.5648, 0.786], ["O", 0.7127, 0.1924, 0.7798], ["O", 0.6942, 0.0384, 0.9565], ["O", 0.6717, 0.7524, 0.5053], ["O", 0.0076, 0.124, 0.5906], ["O", 0.569, 0.7217, 0.6663], ["O", 0.6131, 0.1791, 0.8633], ["Zr", 0.1239, 0.7938, 0.7677], ["Zr", 0.7393, 0.0751, 0.8984], ["O", 0.4718, 0.2951, 0.5534], ["O", 0.3406, 0.8318, 0.8816], ["O", 0.9125, 0.8716, 0.5776], ["O", 0.601, 0.1041, 0.4853], ["O", 0.2164, 0.2473, 0.7941], ["O", 0.3486, 0.8227, 0.9792], ["Zr", 0.2266, 0.4978, 0.6343], ["O", 0.3534, 0.4075, 0.4825], ["O", 0.6552, 0.2588, 0.6057], ["O", 0.4576, 0.1487, 0.6177], ["O", 0.9576, 0.4472, 0.7744], ["Zr", 0.4105, 0.4713, 0.5447], ["Zr", 0.7693, 0.3325, 0.6491], ["Zr", 0.2275, 0.8903, 0.6777], ["O", 0.875, 0.8041, 0.8077], ["O", 0.2131, 0.2342, 0.5233], ["Zr", 0.7479, 0.8494, 0.5479], ["O", 0.8892, 0.9834, 0.8878], ["O", 0.8507, 0.8042, 0.672], ["O", 0.9186, 0.919, 0.9767], ["Zr", 0.3272, 0.4715, 0.9092], ["O", 0.9621, 0.3529, 0.8494], ["O", 0.7415, 0.5178, 0.9375], ["Zr", 0.4292, 0.0861, 0.6822], ["Zr", 0.5587, 0.8639, 0.6291], ["O", 0.5656, 0.7012, 0.8451], ["O", 0.6881, 0.425, 0.7673], ["O", 0.8203, 0.5847, 0.7036], ["Zr", 0.0048, 0.0492, 0.7476], ["O", 0.3175, 0.7176, 0.5098], ["O", 0.3287, 0.3686, 0.6058], ["O", 0.4523, 0.4489, 0.7501], ["O", 0.0028, 0.0651, 0.5122], ["O", 0.5791, 0.7291, 0.9555], ["Zr", 0.0657, 0.9668, 0.5673], ["O", 0.2317, 0.5178, 0.7859], ["O", 0.033, 0.1651, 0.9541], ["O", 0.0177, 0.1425, 0.6953], ["Zr", 0.3458, 0.8984, 0.5393], ["O", 0.446, 0.515, 0.8317], ["O", 0.6418, 0.9633, 0.8575], ["O", 0.3934, 0.9147, 0.6537], ["O", 0.935, 0.3622, 0.6767]]}, "definitions": "The barrier for holes is the channel's valence edge less the insulator's, and that for electrons is the insulator's conduction edge less the channel's. By our own rule, the glass's valence edge passes over one filled level for every 20 anions, which in oxides usually puts it 0.2 to 0.7 eV under the highest, and with nitrogen can put it further. Its conduction edge passes over up to as many empty levels that are spread over fewer than ten atoms.", "run_times": ["r²SCAN and HSE06 on the channel's crystal in our DFT code (8 atoms): 46 s on 16 vCPUs (Intel Xeon).", "melt, quench and vibrations of the glass with PET-MAD, 6 runs (99 atoms): 888 to 1,535 s each on 4 vCPUs (AMD EPYC, Intel Xeon).", "r²SCAN relaxation of the glass in our DFT code, 6 runs (99 atoms): 70 to 394 s each on 16 vCPUs (AMD EPYC, Intel Xeon).", "levels of the glass in our DFT code, once with HSE06 and twice with dielectric-dependent PBE0, 6 runs (99 atoms): 195 to 486 s each on 16 vCPUs (AMD EPYC, Intel Xeon).", "melt and quench of the insulator on the channel with PET-MAD, 10 runs (226 atoms): 522 to 1,272 s each on 16 vCPUs (AMD EPYC, Intel Xeon).", "r²SCAN relaxation of the stack in our DFT code, 10 runs (226 atoms): 233 to 389 s each on 16 vCPUs (AMD EPYC, Intel Xeon)."]}